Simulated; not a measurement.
{"formula": "LaScGe2", "space_group": "Pnma", "property": "plasma frequency and Fermi velocity", "method": {"name": "r²SCAN", "program": "The DFT code and BoltzTraP2 26.3.1", "known_error": "In our tests on 28 metals, its plasma frequencies missed the measured ones by 13% in the median and were mostly too high, most of all in the magnets Fe and FeSn, at 1.7 and 2.6 times the measured."}, "notes": ["BoltzTraP2 interpolated the bands from 276 irreducible k-points. The sums over the Fermi surface are at 300 K, without spin–orbit coupling. The plasma frequency is Drude's, unscreened. All electrons are taken to have one mean free path λ, which isn't calculated. Correlations that make electrons heavier are left out."], "values": {"plasma_frequency_eV": 2.22, "rms_fermi_velocity_1e5_m_per_s": 2.75, "resistivity_times_mean_free_path_1e-16_ohm_m2": 28.8, "lowest_plasma_frequency_eV": 1.43, "highest_plasma_frequency_eV": 3.17, "resistivity_times_mean_free_path_along_best_axis_1e-16_ohm_m2": 14.5, "resistivity_times_mean_free_path_along_worst_axis_1e-16_ohm_m2": 63.8}, "structure": {"cell": {"a": 8.335, "b": 3.999, "c": 11.244}, "sites": [["La", "4c", 0.1294, 0.25, 0.1348], ["Sc", "4c", 0.4926, 0.25, 0.8917], ["Ge", "4c", 0.1669, 0.25, 0.8113], ["Ge", "4c", 0.2357, 0.25, 0.443]], "relaxed_in": "r²SCAN", "starting_structure": "a calculated one from the Alexandria database"}, "ground_state": {"method": "r²SCAN", "program": "dft", "energy_above_hull_meV_per_atom": 78, "magnetic_order": "none"}, "notes_on_the_results": {"notes": ["The plasma frequency is 3.17 eV along b, 1.65 along a and 1.43 along c, with a root mean square of 2.22. On their own k-mesh, these sums have 0.59 states per eV and atom at the Fermi level.", "The resistivity times λ is 14.5 × 10⁻¹⁶ Ω m² along b, 51.4 along a and 63.8 along c, with a harmonic mean of 28.8."]}, "run_times": {"this_property": ["r²SCAN single point with band energies, 5 runs (16 atoms, 120 k-points): from 22 s (bands at 46 k-points) to 86 s (bands at 320 k-points) on 16 vCPUs (Intel Xeon), summing to 4.4 min.", "BoltzTraP2, band interpolation and Boltzmann transport, 3 runs (16 atoms, 8 bands): from 3 s (46 irreducible k-points) to 3 s (276 irreducible k-points) on 4 vCPUs (AMD EPYC), summing to 9 s.", "Together these used 71 vCPU-minutes."]}}